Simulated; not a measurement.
{"formula": "BaMg2P2", "space_group": "I4/mmm", "property": "elastic stiffness", "method": {"name": "r²SCAN, from the stresses under strains of about 1% with the atoms relaxed, at 0 K", "program": "dft", "known_error": "In our tests of r²SCAN on semiconductors and insulators without moments, the bulk modulus was typically 6% from the measured one (167 crystals), and the shear modulus 4%, mostly too high (57)."}, "notes": ["The constants are the independent ones, in Voigt's notation, with x along a and y in the plane of a and b.", "The first three moduli are a polycrystal's, as Hill's means of Reuss's and Voigt's bounds, and they give the sound speeds and the Debye temperature. The hydrostatic bulk modulus is a single crystal's, in the limit of zero pressure. The minimum conductivity is Cahill's estimate of what vibrations alone would carry in the same solid fully disordered, at high temperature, and isn't the crystal's.", "An elastically stable crystal can still have unstable vibrations."], "caution": "Some of these results are doubtful; see the notes after them.", "structure": {"cell": {"a": 4.238, "c": 13.441}, "sites": [["Ba", "2a", 0, 0, 0], ["Mg", "4d", 0, 0.5, 0.25], ["P", "4e", 0, 0, 0.3596]], "relaxed_in": "r²SCAN", "starting_structure": "a calculated one from the Alexandria database"}, "values": {"bulk_modulus_GPa": 48.2, "shear_modulus_GPa": 25.5, "young_modulus_GPa": 65.1, "poisson_ratio": 0.28, "elastically_stable": true, "elastic_constants_GPa": {"C11": 118, "C12": 10.9, "C13": 24.6, "C33": 80.1, "C44": 12.9, "C66": 36.3}, "density_g_per_cm3": 3.41, "hydrostatic_bulk_modulus_GPa": 47.9, "bulk_modulus_bounds_GPa": [47.9, 48.6], "shear_modulus_bounds_GPa": [21.5, 29.5], "universal_anisotropy_index": 1.9, "bulk_over_shear_modulus": 1.89, "young_moduli_along_x_y_z_GPa": [111, 111, 70.7], "linear_compressibilities_along_x_y_z_per_TPa": [6.07, 6.07, 8.76], "longitudinal_sound_speed_km_per_s": 4.91, "transverse_sound_speed_km_per_s": 2.73, "mean_sound_speed_km_per_s": 3.05, "debye_temperature_K": 314, "minimum_lattice_thermal_conductivity_W_per_m_K": 0.69}, "ground_state": {"method": "r²SCAN", "program": "dft", "energy_above_hull_meV_per_atom": 31, "magnetic_order": "none"}, "notes_on_the_results": {"notes": ["The crystal is so anisotropic that its polycrystal's shear modulus, and what follows from that, is only a rough guide.", "The remaining notes are on the crystal's structure and ground state.", "The crystal lies 31 meV per atom above another structure of this formula, one from the Materials Project in space group P-3m1.", "At its size, the gap in r²SCAN is typically 20 to 40% too narrow, by our tests, and can be under half the real one."]}, "run_times": {"this_property": ["r²SCAN relaxation in a fixed cell for the elastic constants, 5 runs (5 atoms, 147 k-points): from 6 s (1 step) to 14 s (4 steps) on 4 vCPUs (AMD EPYC), summing to 55 s."]}}